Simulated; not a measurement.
{"formula": "YPd6Al", "space_group": "P4/mmm", "property": "orbital make-up of the electronic states", "method": {"name": "r²SCAN, with Löwdin's projections of the states", "program": "our DFT code", "known_error": "In our tests on 61 crystals, our DFT code and VASP agreed within 0.05 eV on a centre and 1 point on a share nine times in ten, but another choice of orbitals often changes a share by 10 to 60% of itself, and typically moves a centre by 0.1 eV, or by 0.3 for an early metal's d and 0.7 for a metal's p."}, "notes": ["Our DFT code projects the states on free atoms' orbitals, made orthogonal by Löwdin's method, and our own script averages over energy, so counts and shares are approximate.", "A shell's centre is the mean energy of the middle 80% of its filled states, over all its element's atoms, and its marks are the means around their 10% and 90% points. Its count includes its share of the bonds, so a formally empty shell has one too.", "Energies are from the Fermi level, and states are counted down to −12 eV, or −17 for Y 4d and Al 3p. A shell may have gaps between its marks, so its centre is a mean and needn't be a level. Weight in a distant band can pull a mark far out, and the centre too.", "Densities of states are of both spins, and are converged to about 5%, except beside narrow peaks and in dips. Those at the Fermi level are averaged over about 0.1 eV, so beside a steep edge they take in its tail.", "The rest of the states lies in shells that aren't named, such as most elements' outer s, or in no orbital, as between the atoms. Most metals' empty p shells aren't projected on, so their neighbours' counts and shares take in part of that weight.", "The d shell of Y is wide enough to take in part of the neighbours' states, so its weight in the filled states and at the Fermi level can be too high."], "structure": {"cell": {"a": 4.038, "c": 7.783}, "sites": [["Y", "1a", 0, 0, 0], ["Pd", "1c", 0.5, 0.5, 0], ["Pd", "1d", 0.5, 0.5, 0.5], ["Pd", "4i", 0, 0.5, 0.2701], ["Al", "1b", 0, 0, 0.5]], "relaxed_in": "r²SCAN", "starting_structure": "a calculated one from the Alexandria database"}, "values": {"filled_shells": {"Y 4d": {"electrons_per_atom": 2.0, "centre_eV": -2.6, "lower_mark_eV": -4.6, "upper_mark_eV": -0.4}, "Pd 4d": {"electrons_per_atom": 9.3, "centre_eV": -2.65, "lower_mark_eV": -4.4, "upper_mark_eV": -0.9}, "Al 3p": {"electrons_per_atom": 1.8, "centre_eV": -3.95, "lower_mark_eV": -5.4, "upper_mark_eV": -1.4}}, "states_at_the_fermi_level_per_eV_per_atom": 0.6, "mean_states_per_eV_per_atom_in_ranges_from_the_fermi_level": {"−1.5 to 0 eV": 1.17, "−0.3 to 0 eV": 1.0, "0 to 0.3 eV": 0.34, "0 to 1.5 eV": 0.2}, "shares_at_the_fermi_level_percent": {"Pd 4d": 72, "Y 4d": 8, "Al 3p": 3, "the rest": 16}, "states_at_the_fermi_level_per_eV_per_atom_of_its_element": {"Y 4d": 0.38, "Pd 4d": 0.58, "Al 3p": 0.16}}, "ground_state": {"method": "r²SCAN", "program": "our DFT code", "energy_above_hull_meV_per_atom": 31, "magnetic_order": "none"}, "notes_on_the_results": {"notes": ["Within 1.5 eV of the Fermi level the density of states, per eV and atom and averaged over about 0.1 eV, is highest (1.80) at the lower end of that range. Within 1.5 eV of the Fermi level it is lowest (0.12) at +0.75 eV."]}, "run_times": {"this_property": ["Our DFT code, r²SCAN single point with density of states (8 atoms, 405 k-points, 2,304-point k-mesh for the density of states): 12 s on 16 vCPUs (AMD EPYC)."]}}